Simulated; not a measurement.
{"formula": "LaRhCuSn2", "space_group": "P4/nmm", "property": "relaxed structure and formation energy", "method": {"name": "r²SCAN", "program": "dft", "known_error": "On alloys and other crystals with few anions or none in our tests, it missed measured formation enthalpies by 0.05 eV per atom and volumes by 1.5% on average. Its competing phases and elements may have used any of our builds. Put on one zero, their energies agreed within 0.13 meV per atom in nine of ten, but about one magnetic run in fifty ended in another state."}, "notes": ["A learned potential took the relaxation's first steps, and DFT finished it. No distortion of lower symmetry was looked for, except any that an order of spins or orbitals brings, so the crystal may be unstable against one.", "The values with spin–orbit coupling rest on a further run, with no atom moved. All the others leave it out.", "The hull is built from a list of measured and predicted phases of these elements, in the same method. Most of those were relaxed by a learned potential and then loosely by DFT, which in a few left the potential's cell as it was.", "In our tests the cohesive energies of 22 transition metals missed by 0.4 eV per atom on average, and a compound carries its elements' errors in proportion.", "The states at the Fermi level are averaged over about 0.1 eV.", "A label such as Sn1 counts that element's sites, in the structure's order.", "The formation energy is relative to double hcp La, fcc Rh, fcc Cu and grey Sn.", "Our list of phases has no other structure of this formula, so none was compared.", "r²SCAN puts grey tin, the reference for Sn, about 0.1 eV per atom too far below white tin, the metal (against the real difference in Mehl et al., arXiv:2010.07168). So a metal's formation energy can be about 0.1 eV too high for each Sn atom, as our fit to measured intermetallics also finds, with a wide scatter. That changes its energy above the hull only where elemental Sn is a competing phase."], "values": {"formation_energy_eV_per_atom": -0.665, "energy_above_hull_meV_per_atom": 11, "cohesive_energy_eV_per_atom": 4.62, "band_gap_eV": 0.0, "states_at_fermi_level_per_eV_per_atom": 0.49, "unenhanced_sommerfeld_coefficient_mJ_per_K2_per_mol_of_atoms": 1.15, "density_g_per_cm3": 8.26, "volume_Å3_per_atom": 21.81, "magnetic_order": "none", "formation_energy_with_spin_orbit_eV_per_atom": -0.663, "band_gap_with_spin_orbit_eV": 0.0, "states_at_fermi_level_with_spin_orbit_per_eV_per_atom": 0.49, "dimensions_of_bonding": 3, "is_polar": false, "nearest_neighbours_Å": {"Rh–Sn": 2.59, "Cu–Sn": 2.64, "La–Cu": 3.43}, "neighbours": {"La": "4 Cu at 3.43 Å, 8 Sn (4 at 3.44 and 4 at 3.54 Å) and 4 Rh at 3.49 Å [1 more Sn at 3.91 Å]", "Rh": "5 Sn (1 at 2.59 and 4 at 2.64 Å) and 4 La at 3.49 Å", "Cu": "4 Sn at 2.64 Å, 4 Cu at 3.21 Å and 4 La at 3.43 Å", "Sn1": "4 Rh at 2.64 Å, 4 Sn at 3.21 Å and 4 La at 3.54 Å [distorted cuboctahedron]", "Sn2": "1 Rh at 2.59 Å, 4 Cu at 2.64 Å and 4 La at 3.44 Å [1 more La at 3.91 Å]"}, "lowest_mixture_of_other_formulas": [{"formula": "LaRhSn2", "space_group": "Cmcm", "share_of_atoms": 0.8, "formation_energy_eV_per_atom": -0.844, "structure_is_from": "the Materials Project"}, {"formula": "Cu", "share_of_atoms": 0.2}], "energy_above_that_mixture_meV_per_atom": 11}, "structure": {"origin_choice": 2, "cell": {"a": 4.542, "c": 10.571}, "sites": [["La", "2c", 0.25, 0.25, 0.2428], ["Rh", "2c", 0.25, 0.25, 0.6275], ["Cu", "2a", 0.75, 0.25, 0], ["Sn", "2b", 0.75, 0.25, 0.5], ["Sn", "2c", 0.25, 0.25, 0.8729]], "relaxed_in": "r²SCAN", "before_relaxation": {"source": "a calculated one from the Open Quantum Materials Database", "space_group": "P4/nmm", "origin_choice": 2, "cell": {"a": 4.557, "c": 10.659}, "sites": [["La", "2c", 0.25, 0.25, 0.2424], ["Rh", "2c", 0.25, 0.25, 0.6284], ["Cu", "2a", 0.75, 0.25, 0], ["Sn", "2b", 0.75, 0.25, 0.5], ["Sn", "2c", 0.25, 0.25, 0.872]]}}, "notes_on_the_results": {"notes": ["No lower state came from starting with parallel or opposed spins."]}, "run_times": {"relaxation_and_ground_state": ["The learned potential PET-MAD, first guess at the structure, which DFT may not use (10 atoms): 9 s on 4 vCPUs (Intel Xeon).", "r²SCAN single point, 9 runs: from 10 s (10 atoms, 144 k-points, light settings) to 43 s (20 atoms, 72 k-points, spin-polarised, light settings) on 4 vCPUs (AMD EPYC), summing to 3.5 min.", "r²SCAN single point, 2 runs (20 atoms, 72 k-points, spin-polarised, light settings): 22 to 23 s each on 16 vCPUs (AMD EPYC).", "r²SCAN relaxation (10 atoms, 192 k-points, 5 steps): 11 s on 16 vCPUs (AMD EPYC).", "r²SCAN single point with band energies (10 atoms, 196 k-points, bands at 121 k-points): 9 s on 16 vCPUs (AMD EPYC).", "r²SCAN single point with density of states (10 atoms, 147 k-points, 1,176-point k-mesh for the density of states): 8 s on 16 vCPUs (AMD EPYC).", "r²SCAN+SOC single point with density of states (10 atoms, 147 k-points, 1,176-point k-mesh for the density of states): 34 s on 16 vCPUs (AMD EPYC).", "Together these used 43 vCPU-minutes."]}}